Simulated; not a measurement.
{"series": "A molecule breaks one of a surface atom's bonds (the etchant: HF; the surface: β-Si₃N₄(0001) with 6.0 F and 6.0 NH per nm²; the site: 1; the bond: to *N (a back bond); the atom's end groups: F₃; the atom's bonds to the solid: 1; the earlier steps: 2 × HF)", "what_changes": "the proton's relay", "about": "These values are gathered from the members' own records, and the series may have further members that aren't given here. A pair of members is compared in the methods that have both. The methods disagree on it if two put it in opposite orders, each by more than any stated margin, and it's otherwise too close to tell if one is within that margin. Signs are counted likewise. A percentage is null where the mean size is within the margin. Agreement between methods doesn't show that they're right.", "quantities": [{"quantity": "the barrier from the lowest earlier minimum on the surface to the saddle, in eV"}, {"quantity": "the largest rise on the whole way from the reactants to the products, any desorption included, in eV"}, {"quantity": "the saddle's energy from the gas, in eV"}, {"quantity": "the adsorption energy, in eV", "methods_and_checks": ["Plane-wave PAW DFT on slabs in VASP 6.6.1, with no zero-point terms. A learned potential proposed the structures, r²SCAN+rVV10 converged them, and any other method is a single point on those. Where 17 saddles from the same search were set against experiments, mostly for small molecules on silicon and metals, r²SCAN+rVV10's energy from the gas was off by 0.38 eV on average (70% of their mean size), and too low in 16. Against seven measured activation energies of eliminations from silanes, halodisilanes and germanes in the gas, r²SCAN+rVV10 with zero-point terms was off by 0.18 eV on average (8%), and missed our mark on the changes between like reactions (0.28 eV off, or about 100% of their mean size). On those molecules ωB97M-V (7%) and CCSD(T) (5%) met our marks. The highest step of one atom's removal didn't predict the measured activation energies of eight whole etches of Si and SiO₂, and missed our mark. Three of those, all by halogens or their atoms, had a stage for which no path to a stable product was found, and the other five were off by 0.8 eV on average (about 80%). These checks, and any counts of repeated searches, are from calculations in our DFT code, another code. The quickest 26 of 28 steps that were searched afresh in both codes had the same sort of outcome, though in one a search found only a part of the path. Their r²SCAN+rVV10 barriers and other energies differed by a mean 0.018 eV (under 2%), and by at most 0.05 eV but for two reaction energies (0.13 and 0.28 eV), whose searches probably found different products. The other 2 weren't compared. RPBE has no dispersion term, so can put a state that dispersion binds, as it does a large adsorbed molecule, far too high. The methods' agreement is therefore also counted without it. A value “on a cluster” is a hybrid's on the slab, corrected to the named method on a cluster that is cut from it, and so isn't independent of that hybrid's."], "agreement": {"margin": 0.03, "all methods but CCSD(T) on a cluster and RPBE and ωB97M-V on a cluster": {"on_each_pair's_order": {"agree": 6, "disagree": 0}}, "all methods": {"on_each_pair's_order": {"agree": 6, "disagree": 0}}, "HSE06-D3(BJ) against r²SCAN+rVV10": {"on_each_pair's_order": {"agree": 6, "disagree": 0}, "mean_difference": 0.14, "mean_absolute_difference_as_percent_of_the_mean_size": 14.8}, "rev-vdW-DF2 against r²SCAN+rVV10": {"on_each_pair's_order": {"agree": 6, "disagree": 0}, "mean_difference": 0.11, "mean_absolute_difference_as_percent_of_the_mean_size": 11.6}, "CCSD(T) on a cluster against r²SCAN+rVV10": {"on_each_pair's_order": {"agree": 6, "disagree": 0}, "mean_difference": 0.21, "mean_absolute_difference_as_percent_of_the_mean_size": 22.2}, "RPBE against r²SCAN+rVV10": {"on_each_pair's_order": {"agree": 6, "disagree": 0}, "mean_difference": 0.61, "mean_absolute_difference_as_percent_of_the_mean_size": 64.4}, "ωB97M-V on a cluster against r²SCAN+rVV10": {"on_each_pair's_order": {"agree": 6, "disagree": 0}, "mean_difference": 0.162, "mean_absolute_difference_as_percent_of_the_mean_size": 17.2}}}, {"quantity": "the reaction energy, in eV", "methods_and_checks": ["Plane-wave PAW DFT on slabs in VASP 6.6.1, with no zero-point terms. A learned potential proposed the structures, r²SCAN+rVV10 converged them, and any other method is a single point on those. Where 17 saddles from the same search were set against experiments, mostly for small molecules on silicon and metals, r²SCAN+rVV10's energy from the gas was off by 0.38 eV on average (70% of their mean size), and too low in 16. Against seven measured activation energies of eliminations from silanes, halodisilanes and germanes in the gas, r²SCAN+rVV10 with zero-point terms was off by 0.18 eV on average (8%), and missed our mark on the changes between like reactions (0.28 eV off, or about 100% of their mean size). On those molecules ωB97M-V (7%) and CCSD(T) (5%) met our marks. The highest step of one atom's removal didn't predict the measured activation energies of eight whole etches of Si and SiO₂, and missed our mark. Three of those, all by halogens or their atoms, had a stage for which no path to a stable product was found, and the other five were off by 0.8 eV on average (about 80%). These checks, and any counts of repeated searches, are from calculations in our DFT code, another code. The quickest 26 of 28 steps that were searched afresh in both codes had the same sort of outcome, though in one a search found only a part of the path. Their r²SCAN+rVV10 barriers and other energies differed by a mean 0.018 eV (under 2%), and by at most 0.05 eV but for two reaction energies (0.13 and 0.28 eV), whose searches probably found different products. The other 2 weren't compared. RPBE has no dispersion term, so can put a state that dispersion binds, as it does a large adsorbed molecule, far too high. The methods' agreement is therefore also counted without it. A value “on a cluster” is a hybrid's on the slab, corrected to the named method on a cluster that is cut from it, and so isn't independent of that hybrid's. A relay comes back unchanged, so it can't change this energy. Any differences here only show which forms of the surface and the product each case's search found."], "agreement": {"margin": 0.03, "all methods but CCSD(T) on a cluster and RPBE and ωB97M-V on a cluster": {"on_each_pair's_order": {"agree": 0, "disagree": 0, "too_close_to_tell": 6}}, "all methods": {"on_each_pair's_order": {"agree": 0, "disagree": 0, "too_close_to_tell": 6}}, "HSE06-D3(BJ) against r²SCAN+rVV10": {"on_each_pair's_order": {"agree": 0, "disagree": 0, "too_close_to_tell": 6}, "mean_difference": 0.05, "mean_absolute_difference_as_percent_of_the_mean_size": 6.5}, "rev-vdW-DF2 against r²SCAN+rVV10": {"on_each_pair's_order": {"agree": 0, "disagree": 0, "too_close_to_tell": 6}, "mean_difference": -0.02, "mean_absolute_difference_as_percent_of_the_mean_size": 2.6}, "CCSD(T) on a cluster against r²SCAN+rVV10": {"on_each_pair's_order": {"agree": 0, "disagree": 0, "too_close_to_tell": 6}, "mean_difference": -0.0225, "mean_absolute_difference_as_percent_of_the_mean_size": 2.9}, "RPBE against r²SCAN+rVV10": {"on_each_pair's_order": {"agree": 0, "disagree": 0, "too_close_to_tell": 6}, "mean_difference": -0.58, "mean_absolute_difference_as_percent_of_the_mean_size": 75.3}, "ωB97M-V on a cluster against r²SCAN+rVV10": {"on_each_pair's_order": {"agree": 0, "disagree": 0, "too_close_to_tell": 6}, "mean_difference": 0.02, "mean_absolute_difference_as_percent_of_the_mean_size": 2.6}}}]}